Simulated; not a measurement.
{"compound": "Ag2(C10H19N2)2", "formula": "C20H38Ag2N4", "g_per_mol": 550.3, "ligands_with_charges_guessed_from_their_bond_lengths": {"C10H19N2": "CC(C)(C)N=C1CCC(C)(C)[N-]1, bound by 2 N to 2 metal atoms"}, "crystal": "The start is a measured structure (at 200 K, Coyle et al., 2013, doi:10.1021/cm402658c; COD 4001843). As it's used here, it's in P2_1/c and is made of molecules, with 2 C20H38Ag2N4 in a primitive cell.", "method": "Plane-wave PAW DFT in VASP 6.6.1, at 520 eV, without spin–orbit coupling. rev-vdW-DF2 relaxed the crystal, with its cell and in its starting symmetry unless a mode at Γ proved clearly unstable, and the free molecule. r²SCAN-D4, r²SCAN+rVV10 and, in all but the dearest crystals, PBE0-D4 are single points on those structures. The compound is taken to stay this crystal and to evaporate whole: melting, other crystal forms, the loss of a ligand and decomposition weren't calculated, so a value doesn't show that it can be sublimed. Each molecule is in a cube that keeps it over 9 Å from its images, with a dipole correction. The crystal's k-mesh is 2×2×2 for its energies, in a primitive cell of 9.5×10.0×12.0 Å, and repeats over at least 10.5 Å for its relaxation. PBE0's exact exchange is cut off at 7 Å in both phases. No other size of molecule was tried in the vapour. Every method shares rev-vdW-DF2's harmonic vibrations. The crystal has no thermal expansion or disorder, which overstates the entropy of sublimation and the pressure. The gas is ideal, with one conformer and any mirror image. Above its melting point the real pressure is the liquid's, which is lower. The vibrations come from finite differences, of 0.007 Å in the gas and 0.007 Å in the crystal, in a cell of 256 atoms at one k-point, with Phonopy and no dipole–dipole correction. Imaginary modes count as real, and none as under 8 cm⁻¹. By our own approximation, each group that can turn has a weak further spring, so that its entropy tends to a free rotor's and doesn't grow without limit.", "known_errors": ["In a check against measurements, rev-vdW-DF2 met our marks for enthalpies and temperatures, but missed our mark for changes between like compounds. They're mostly halides, carbonyls, cyclopentadienyls and β-diketonates, with no amide or alkoxide. Some vibrations, single points and gases' shapes were redone after its first scores.", "On 69 measured crystals the enthalpy's mean error was 13% in rev-vdW-DF2, 13% in r²SCAN-D4, 19% in r²SCAN+rVV10 and 11% in PBE0-D4, with biases of +8%, +3%, +17% and +3%. Part of that is the measurements', as two of one compound differ by 13% on average, in the 39 that have several. In rev-vdW-DF2 the change between 92 like pairs was off by 14 kJ/mol (81% of its mean size), with the right sign in 40 of the 53 changes of 10 kJ/mol or more.", "On 29, the kelvins at which a measured pressure is reached were off by 8%, 12%, 8% and 12%, in that order of methods, and the pressures by a mean 1.0, 1.6, 1.0 and 1.7 powers of ten. For the 16 metal-organics, hypothetical packings included, log10 of the calculated pressure over the measured one averaged +1.2, +1.9, +0.1 and +2.4, and 9 M(acac)3's entropies of sublimation were 12 to 20% too high, which r²SCAN+rVV10's high enthalpies offset.", "Hypothetical packings were off by 24% in 25 enthalpies and 15% in 6 temperatures, in rev-vdW-DF2. The worst temperature, ZrBr4's, was off by -44%.", "A second DFT program, our DFT code, repeated 44 early crystals' static energies on the same structures. It differed by a mean 1.5% in r²SCAN+rVV10, but was always lower in rev-vdW-DF2: by 4 to 7% for compounds with carbon, and by up to 18% for halides.", "In small crystals, 680 eV (six tested) or finer grids (five) moved the static energies by 0.6% at most. Another 3 Å on the least vacuum and the mesh's least repeat (eleven) moved them by up to 0.3%, or 2% in SbI3. A larger cell for the vibrations moved six crystals' entropies by up to 1.6%, and their lowest optical modes by up to 7%, but in 39 whose first cell had forces of over 0.04 eV/Å it moved the entropy by up to 6%, and in 17 of those a low mode by 10 to 58%. ", "For a random 30 early molecules of over 35 atoms, a longer search of the gas's shapes, from another seed, gained at most 0.6 kJ/mol (0.3% of the static energy). "], "spin": {"net_unpaired_electrons": "0", "about": "No other spin of the crystal's own molecule was calculated. The monomer's spin was chosen separately."}, "sublimation": [{"change": "Ag2(C10H19N2)2, crystal → Ag2(C10H19N2)2, gas", "static_energy_kJ_per_mol": {"rev-vdW-DF2": 159.6, "r²SCAN-D4": 148.7, "r²SCAN+rVV10": 169.0, "PBE0-D4": 141.2, "range": "27.8 kJ/mol, 18% of their mean size"}, "enthalpy_at_298_K_kJ_per_mol": {"rev-vdW-DF2": 157.3, "r²SCAN-D4": 146.4, "r²SCAN+rVV10": 166.7, "PBE0-D4": 138.9, "range": "27.8 kJ/mol, 18% of their mean size"}, "entropy_at_298_K_and_1_bar_J_per_mol_K": 246, "zero_point_change_kJ_per_mol": -0.7}, {"change": "1/2 Ag2(C10H19N2)2, crystal → AgC10H19N2 (the monomer), gas", "static_energy_kJ_per_mol": {"rev-vdW-DF2": 255.9, "r²SCAN-D4": 263.2, "r²SCAN+rVV10": 276.8, "PBE0-D4": 243.9, "range": "32.9 kJ/mol, 13% of their mean size"}, "enthalpy_at_298_K_kJ_per_mol": {"rev-vdW-DF2": 250.0, "r²SCAN-D4": 257.2, "r²SCAN+rVV10": 270.9, "PBE0-D4": 238.0, "range": "32.9 kJ/mol, 13% of their mean size"}, "entropy_at_298_K_and_1_bar_J_per_mol_K": 236, "zero_point_change_kJ_per_mol": -5.7}], "vapour_pressure_over_the_crystal": {"°C": [25, 200, 250, 300], "log10_Pa": {"r²SCAN-D4": [-7.8, 1.6, 3.1, 4.4], "r²SCAN+rVV10": [-11.3, -0.6, 1.1, 2.5], "PBE0-D4": [-6.5, 2.4, 3.9, 5.0]}, "K_at_which_it_is_133_Pa_(1_Torr)": {"rev-vdW-DF2": 526, "r²SCAN-D4": 489, "r²SCAN+rVV10": 558, "PBE0-D4": 463, "range": "95 K, 19% of their mean size"}, "share_of_the_molecules_there": {"Ag2(C10H19N2)2": {"rev-vdW-DF2": 1.0, "r²SCAN-D4": 1.0, "r²SCAN+rVV10": 1.0, "PBE0-D4": 1.0}, "AgC10H19N2 (the monomer)": {"rev-vdW-DF2": 1.9e-10, "r²SCAN-D4": 4.3e-13, "r²SCAN+rVV10": 5.4e-11, "PBE0-D4": 2.1e-12}}}, "parts_of_the_first_static_energy_kJ_per_mol": {"parting_the_rigid_molecules_in_rev-vdW-DF2": 162.6, "their_relaxing_in_the_gas_in_rev-vdW-DF2": -3.1, "the_D4_term_of_r²SCAN-D4": 101.5, "the_D4_term_of_PBE0-D4": 161.1}, "in_rev-vdW-DF2": {"mean_bonds_Å": {"measured": {"Ag–N": 2.093, "Ag to Ag (bridged, and perhaps no bond)": 2.677}, "relaxed_crystal": {"Ag–N": 2.099, "Ag to Ag (bridged, and perhaps no bond)": 2.68}, "gas": {"Ag–N": 2.095, "Ag to Ag (bridged, and perhaps no bond)": 2.679}}, "crystal": {"density_g_per_cm3": 1.656, "short_contacts_between_molecules_Å": {"C···H": 2.8, "H···H": 2.23, "N···H": 2.82, "Ag···C": 3.7}, "lowest_optical_modes_at_Γ_cm-1": "25 28 36 38 42 46 47 48 50 51 56 56", "space_group": "P2_1/c", "hall_symbol": "-P 2ybc", "cell_Å_and_degrees": [10.005, 9.546, 12.029, 90.0, 106.141, 90.0], "fractional_sites": "Ag 0.1332 0.9681 0.0096; N 0.1962 0.1463 0.1153; N 0.0398 0.7977 0.9091; C 0.9033 0.7729 0.8647; C 0.3861 0.3120 0.1039; C 0.3974 0.1866 0.2923; C 0.4253 0.0561 0.1227; C 0.2500 0.6520 0.9716; C 0.1773 0.7519 0.7710; C 0.8839 0.6437 0.7865; C 0.0245 0.5697 0.8286; C 0.3472 0.1784 0.1595; C 0.1260 0.6924 0.8705; H 0.3462 0.4079 0.1338; H 0.5001 0.3223 0.1243; H 0.3436 0.3062 0.0092; H 0.3586 0.2797 0.3271; H 0.3633 0.0927 0.3302; H 0.5120 0.1903 0.3214; H 0.4027 0.9565 0.1605; H 0.3948 0.0454 0.0276; H 0.5386 0.0740 0.1521; H 0.2142 0.6155 0.0455; H 0.3196 0.7427 0.0004; H 0.3112 0.5677 0.9467; H 0.0897 0.7751 0.6944; H 0.2464 0.6767 0.7445; H 0.2353 0.8501 0.7987; H 0.8651 0.6788 0.6956; H 0.7957 0.5774 0.7898; H 0.0251 0.5008 0.9026; H 0.0506 0.5059 0.7613"}, "gas": {"Ag2(C10H19N2)2": {"search": "The learned potential OrbMol-v2 relaxed 32 shaken starts, with any groups turned, and no other isomer tried. DFT relaxed the shape that it has in the crystal's start, and the potential's lowest. They ended within 0.3 kJ/mol.", "ligand_atoms_at_bonding_distance": "Ag has 2 N (×2)", "dipole_D": 0.0, "symmetry_within_0.3_Å": {"symmetry_number": 1}, "lowest_modes_cm-1": "10 26 40 47 51 69 70 75 88 97 126 130", "structure_Å": "Ag -0.079 -0.470 -1.252; Ag 0.079 0.470 1.252; N -1.645 0.887 -1.641; N 1.645 -0.887 1.641; N 1.492 -1.663 -0.584; N -1.492 1.663 0.584; C 2.025 -1.686 0.646; C -2.025 1.686 -0.646; C -3.734 0.186 -2.800; C -2.424 2.189 -3.671; C -1.507 -0.096 -3.857; C 3.734 -0.186 2.800; C 2.424 -2.189 3.671; C 1.507 0.096 3.857; C 2.261 -2.220 -2.865; C 1.068 -3.927 -1.464; C -2.261 2.220 2.865; C -1.068 3.927 1.464; C 3.075 -2.799 0.723; C -3.075 2.799 -0.723; C 3.363 -3.099 -0.745; C -3.363 3.099 0.745; C -2.341 0.826 -2.952; C 2.341 -0.826 2.952; C 2.039 -2.735 -1.444; C -2.039 2.735 1.444; H -4.403 0.786 -2.167; H -4.217 0.068 -3.784; H -3.636 -0.809 -2.339; H -3.167 2.866 -3.235; H -1.441 2.686 -3.646; H -2.702 2.036 -4.725; H -0.496 0.317 -4.005; H -1.414 -1.100 -3.409; H -1.987 -0.205 -4.843; H 4.403 -0.786 2.167; H 4.217 -0.068 3.784; H 3.636 0.809 2.339; H 3.167 -2.866 3.235; H 1.441 -2.686 3.646; H 2.702 -2.036 4.725; H 0.496 -0.317 4.005; H 1.414 1.100 3.409; H 1.987 0.205 4.843; H 2.906 -1.328 -2.854; H 1.304 -1.947 -3.338; H 2.740 -2.995 -3.486; H 0.927 -4.340 -0.453; H 1.438 -4.731 -2.122; H 0.082 -3.601 -1.833; H -2.906 1.328 2.854; H -1.304 1.947 3.338; H -2.740 2.995 3.486; H -0.927 4.340 0.453; H -1.438 4.731 2.122; H -0.082 3.601 1.833; H 2.626 -3.669 1.233; H 3.970 -2.520 1.289; H -2.626 3.669 -1.233; H -3.970 2.520 -1.289; H 4.162 -2.433 -1.113; H 3.673 -4.139 -0.930; H -4.162 2.433 1.113; H -3.673 4.139 0.930"}, "AgC10H19N2 (the monomer)": {"search": "The learned potential OrbMol-v2 relaxed 32 shaken starts, with its groups turned and its ligands swung about the metal. DFT relaxed the shape that it has in the crystal's start, and the potential's lowest. They ended within 0.3 kJ/mol.", "net_unpaired_electrons": 0, "ligand_atoms_at_bonding_distance": "Ag has 2 N", "dipole_D": 0.49, "symmetry_within_0.3_Å": {"symmetry_number": 1, "is_chiral": true}, "lowest_modes_cm-1": "44 53 67 78 110 119 193 209 226 228 247 252", "structure_Å": "Ag -1.330 -0.994 0.344; N -0.419 0.857 -0.574; N 0.906 -0.636 0.548; C 0.782 0.499 -0.140; C -0.145 1.578 -2.927; C -0.245 3.295 -1.068; C -2.261 1.952 -1.650; C 2.696 -2.244 1.058; C 2.240 -0.307 2.593; C 2.121 1.227 -0.223; C 3.107 0.145 0.238; C -0.729 1.910 -1.540; C 2.245 -0.787 1.131; H 0.955 1.545 -2.903; H -0.445 2.332 -3.673; H -0.508 0.594 -3.261; H 0.851 3.370 -1.063; H -0.612 3.495 -0.049; H -0.629 4.083 -1.736; H -2.704 2.186 -0.670; H -2.643 0.972 -1.976; H -2.583 2.715 -2.375; H 2.661 -2.603 0.018; H 2.035 -2.883 1.665; H 3.725 -2.358 1.437; H 1.953 0.755 2.656; H 3.233 -0.428 3.057; H 1.510 -0.888 3.177; H 2.099 2.090 0.464; H 2.340 1.620 -1.226; H 3.465 -0.426 -0.634; H 3.988 0.547 0.764"}}}, "doubts": ["Some of these results are doubtful; see the notes after them."], "notes_on_the_results": {"doubts": ["Free Ag2(C10H19N2)2 has 1 mode under 15 cm⁻¹ in size. Unless it's only a group's turning, such a mode swings too far in the harmonic model, and each may overstate the pressure two to four times."]}, "run_times": ["r²SCAN single point on a molecule, to choose its spin, in VASP, 3 runs (32 to 64 atoms): 45 to 95 s each on 16 vCPUs (AMD EPYC).", "rev-vdW-DF2 relaxation of a crystal and its cell in VASP (128 atoms): 574 s on 16 vCPUs (AMD EPYC).", "rev-vdW-DF2 force constants of a crystal by finite differences in VASP, 6 runs (256 atoms): 2,062 to 3,878 s each on 32 vCPUs (AMD EPYC, Intel Xeon).", "phonons and free energies from the force constants, in Phonopy (128 atoms): 4 s on 4 vCPUs (AMD EPYC).", "single points on a crystal, up to r²SCAN+rVV10, in VASP (128 atoms): 527 s on 16 vCPUs (AMD EPYC).", "single points on a crystal, up to PBE0, in VASP (128 atoms): 3,976 s on 16 vCPUs (AMD EPYC).", "rev-vdW-DF2 single point on a molecule in its crystal's shape, in VASP (64 atoms): 275 s on 16 vCPUs (AMD EPYC).", "a search of a molecule's shapes, with the learned potential OrbMol-v2, 3 runs (32 to 64 atoms): 84 to 216 s each on 8 vCPUs (AMD EPYC, Intel Xeon).", "rev-vdW-DF2 relaxation of a molecule in VASP, 4 runs (32 to 64 atoms): 388 to 1,173 s each on 16 vCPUs (AMD EPYC, Intel Xeon).", "rev-vdW-DF2 force constants of a molecule by finite differences in VASP, 11 runs (32 to 64 atoms): 1,535 to 2,619 s each on 16 vCPUs (AMD EPYC, Intel Xeon).", "single points on a molecule, up to r²SCAN+rVV10, in VASP, 2 runs (32 to 64 atoms): 205 to 771 s each on 16 vCPUs (AMD EPYC, Intel Xeon).", "single points on a molecule, up to PBE0, in VASP, 2 runs (32 to 64 atoms): 154 to 1,354 s each on 16 vCPUs (AMD EPYC, Intel Xeon)."]}